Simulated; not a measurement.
{"formula": "ThIr5", "space_group": "P6/mmm", "property": "Mössbauer parameters", "of": {"nucleus": "193Ir"}, "method": {"name": "r²SCAN", "program": "dft", "known_error": "These runs use's own PAW data, which differ from the ground state's."}, "notes": ["Spin–orbit coupling is left out, which can move the gradients at and beside Th and Ir. In our tests it moved some heavy elements' by next to nothing, and Bi's in Bi₂Se₃ by over half.", "Where the asymmetry is near 1, the signs and Vzz's axis say little."], "values": {"sites": {"Ir1": {"isomer_shift_mm_per_s": 0.65, "quadrupole_splitting_mm_per_s": -2.52, "Vzz_1e21_V_per_m2": -16.3, "asymmetry": 0, "Vzz_axis": "along c"}, "Ir2": {"isomer_shift_mm_per_s": 0.9, "quadrupole_splitting_mm_per_s": 2.52, "Vzz_1e21_V_per_m2": 14.4, "asymmetry": 0.91, "Vzz_axis": "at right angles to c"}}, "mean_isomer_shift_mm_per_s": 0.8}, "structure": {"cell": {"a": 5.298, "c": 4.349}, "sites": [["Th", "1a", 0, 0, 0], ["Ir", "2c", "1/3", "2/3", 0], ["Ir", "3g", 0.5, 0, 0.5]], "relaxed_in": "r²SCAN", "starting_structure": "a measured one from the Crystallography Open Database"}, "ground_state": {"method": "r²SCAN", "program": "dft", "energy_above_hull_meV_per_atom": 30, "magnetic_order": "none"}, "notes_on_the_results": {"notes": ["The parameters are for atoms at rest. Velocities are for the γ ray of 73 keV. The splitting has the sign of eQVzz, for the ground level's tabulated quadrupole moment Q of +751 mb (Stone, IAEA, INDC(NDS)-0833, 2021). A site's number counts its element's sites in the structure's order.", "By Löwdin's projections in the DFT code, Ir1's d orbitals hold 7.94 electrons, and dxy + dx²−y² − (dxz + dyz)/2 − dz² is +0.30, with z along the axis of Vzz; Ir2's d orbitals hold 7.88 electrons, and dxy + dx²−y² − (dxz + dyz)/2 − dz² is −0.29, with z along the axis of Vzz. These counts move charge from anions to cations, so they compare only between sites with like neighbours, and to about 0.03 electron. A positive imbalance makes Vzz more positive, but uneven p orbitals, which aren't counted, often outweigh it.", "The isomer shift is against Ir metal, from the density at the nucleus by a straight line that is fitted to the measured shifts of 7 sites. So few sites make the known error itself unsure, and five of them are complex ions, which we calculated in salts of our own choice."]}, "run_times": {"this_property": ["r²SCAN single point with electric field gradients (6 atoms, 4,864 k-points): 60 s on 4 vCPUs (Intel Xeon).", "r²SCAN single point with electric field gradients on a coarser k-mesh as a check (6 atoms, 2,160 k-points): 20 s on 4 vCPUs (Intel Xeon).", "r²SCAN single point (6 atoms, 1,200 k-points): 18 s on 4 vCPUs (AMD EPYC).", "Together these used 6.5 vCPU-minutes."]}}